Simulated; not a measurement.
{"formula": "Ba5Au2Sn", "space_group": "I4/mcm", "property": "relaxed structure and formation energy", "method": {"name": "r²SCAN", "program": "dft", "known_error": "On alloys and other crystals with few anions or none in our tests, it missed measured formation enthalpies by 0.05 eV per atom and volumes by 1.5% on average. Its competing phases and elements may have used any of our builds. Put on one zero, their energies agreed within 0.13 meV per atom in nine of ten, but about one magnetic run in fifty ended in another state."}, "notes": ["A learned potential took the relaxation's first steps, and DFT finished it. No distortion of lower symmetry was looked for, except any that an order of spins or orbitals brings, so the crystal may be unstable against one.", "The values with spin–orbit coupling rest on a further run, with no atom moved and the spins started along c. All the others leave it out.", "The hull is built from a list of measured and predicted phases of these elements, in the same method. Most of those were relaxed by a learned potential and then loosely by DFT, which in a few left the potential's cell as it was.", "In our tests the cohesive energies of 22 transition metals missed by 0.4 eV per atom on average, and a compound carries its elements' errors in proportion.", "The states at the Fermi level are averaged over about 0.1 eV.", "A label such as Ba1 counts that element's sites, in the structure's order.", "The formation energy is relative to bcc Ba, fcc Au and grey Sn.", "Our list of phases has no other structure of this formula, so none was compared.", "r²SCAN puts grey tin, the reference for Sn, about 0.1 eV per atom too far below white tin, the metal (against the real difference in Mehl et al., arXiv:2010.07168). So a metal's formation energy can be about 0.1 eV too high for each Sn atom, as our fit to measured intermetallics also finds, with a wide scatter. That changes its energy above the hull only where elemental Sn is a competing phase."], "caution": "Some of these results are doubtful; see the notes after them.", "structure": {"cell": {"a": 8.943, "c": 15.824}, "sites": [["Ba", "4c", 0, 0, 0], ["Ba", "16l", 0.1698, 0.6698, 0.1411], ["Au", "8h", 0.3782, 0.8782, 0], ["Sn", "4a", 0, 0, 0.25]], "relaxed_in": "r²SCAN", "before_relaxation": {"source": "a calculated one from the Alexandria database", "space_group": "I4/mcm", "cell": {"a": 9.016, "c": 15.912}, "sites": [["Ba", "4c", 0, 0, 0], ["Ba", "16l", 0.1692, 0.6692, 0.1408], ["Au", "8h", 0.3759, 0.8759, 0], ["Sn", "4a", 0, 0, 0.25]]}}, "values": {"formation_energy_eV_per_atom": -0.672, "energy_above_hull_meV_per_atom": 27, "cohesive_energy_eV_per_atom": 3.21, "band_gap_eV": 0.0, "states_at_fermi_level_per_eV_per_atom": 0.76, "unenhanced_sommerfeld_coefficient_mJ_per_K2_per_mol_of_atoms": 1.78, "density_g_per_cm3": 6.29, "volume_Å3_per_atom": 39.55, "magnetic_order": "ferromagnetic", "kind_of_order_is_decided_in_this_method": false, "net_moment_μB_per_formula_unit": 0.28, "formation_energy_with_spin_orbit_eV_per_atom": -0.678, "band_gap_with_spin_orbit_eV": 0.0, "dimensions_of_bonding": 3, "is_polar": false, "nearest_neighbours_Å": {"Au–Au": 3.08, "Ba–Au": 3.45, "Ba–Sn": 3.74}, "neighbours": {"Ba1": "4 Au at 3.55 Å, 2 Sn at 3.96 Å and 8 Ba at 4.00 Å", "Ba2": "3 Au (1 at 3.45 and 2 at 3.46 Å), 2 Sn at 3.74 Å and 4 Ba (3 at 4.00 and 1 at 4.30 Å)", "Au": "1 Au at 3.08 Å and 8 Ba (2 at 3.45, 4 at 3.46 and 2 at 3.55 Å)", "Sn": "10 Ba (8 at 3.74 and 2 at 3.96 Å)"}, "lowest_mixture_of_other_formulas": [{"formula": "Ba3Au2", "space_group": "R-3", "share_of_atoms": 0.625, "formation_energy_eV_per_atom": -0.657, "structure_is_from": "the Materials Project"}, {"formula": "Ba2Sn", "space_group": "Pnma", "share_of_atoms": 0.375, "formation_energy_eV_per_atom": -0.769, "structure_is_from": "the Materials Project"}], "energy_above_that_mixture_meV_per_atom": 27}, "notes_on_the_results": {"notes": ["The relaxed crystal is itself among the listed phases, one from Alexandria.", "The magnetic order is undecided, since no order with opposed spins was tried. DFT often gives a metal weak moments that the real one lacks, so this one's may not be real.", "Its states at the Fermi level have no value with spin–orbit coupling, since the ground state and the further runs with it and without it don't all have the same net moment, which may or may not be the coupling's doing."]}, "run_times": {"relaxation_and_ground_state": ["The learned potential PET-MAD, first guess at the structure, which DFT may not use (16 atoms): 16 s on 4 vCPUs (Intel Xeon).", "r²SCAN single point, 2 runs (16 atoms): 15 s (75 k-points, light settings) and 22 s (16 k-points, spin-polarised) on 4 vCPUs (AMD EPYC).", "r²SCAN single point, 2 runs (16 atoms, 75 k-points, spin-polarised, light settings): 12 s each on 16 vCPUs (AMD EPYC).", "r²SCAN relaxation, 4 runs (16 atoms): from 12 s (144 k-points, 3 steps) to 32 s (144 k-points, spin-polarised, 3 steps) on 16 vCPUs (AMD EPYC), summing to 93 s.", "r²SCAN single point with band energies (16 atoms, 144 k-points, bands at 61 k-points, spin-polarised): 54 s on 16 vCPUs (AMD EPYC).", "r²SCAN single point with density of states (16 atoms, 32 k-points, 256-point k-mesh for the density of states, spin-polarised): 24 s on 16 vCPUs (AMD EPYC).", "r²SCAN+SOC single point with density of states (16 atoms, 32 k-points, 256-point k-mesh for the density of states): 50 s on 16 vCPUs (AMD EPYC).", "Together these used 69 vCPU-minutes."]}}